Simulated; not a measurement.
{"formula": "Mg2Rh5SnB2", "space_group": "P4/mbm", "property": "relaxed structure and formation energy", "method": {"name": "r²SCAN", "program": "dft", "known_error": "On alloys and other crystals with few anions or none in our tests, it missed measured formation enthalpies by 0.05 eV per atom and volumes by 1.5% on average. Its competing phases and elements may have used any of our builds. Put on one zero, their energies agreed within 0.13 meV per atom in nine of ten, but about one magnetic run in fifty ended in another state."}, "notes": ["A learned potential took the relaxation's first steps, and DFT finished it. No distortion of lower symmetry was looked for, except any that an order of spins or orbitals brings, so the crystal may be unstable against one.", "The values with spin–orbit coupling rest on a further run, with no atom moved. All the others leave it out.", "The hull is built from a list of measured and predicted phases of these elements, in the same method. Most of those were relaxed by a learned potential and then loosely by DFT, which in a few left the potential's cell as it was.", "In our tests the cohesive energies of 22 transition metals missed by 0.4 eV per atom on average, and a compound carries its elements' errors in proportion.", "The states at the Fermi level are averaged over about 0.1 eV.", "A label such as Rh1 counts that element's sites, in the structure's order.", "Our list of phases has no other structure of this formula, so none was compared.", "r²SCAN puts grey tin, the reference for Sn, about 0.1 eV per atom too far below white tin, the metal (against the real difference in Mehl et al., arXiv:2010.07168). So a metal's formation energy can be about 0.1 eV too high for each Sn atom, as our fit to measured intermetallics also finds, with a wide scatter. That changes its energy above the hull only where elemental Sn is a competing phase."], "structure": {"cell": {"a": 9.529, "c": 2.963}, "sites": [["Mg", "4g", 0.1756, 0.6756, 0], ["Rh", "2c", 0, 0.5, 0.5], ["Rh", "8j", 0.0723, 0.2223, 0.5], ["Sn", "2a", 0, 0, 0], ["B", "4g", 0.378, 0.878, 0]], "relaxed_in": "r²SCAN", "before_relaxation": {"source": "a calculated one from the Alexandria database", "space_group": "P4/mbm", "cell": {"a": 9.623, "c": 2.979}, "sites": [["Mg", "4g", 0.1756, 0.6756, 0], ["Rh", "2c", 0, 0.5, 0.5], ["Rh", "8j", 0.0727, 0.2223, 0.5], ["Sn", "2a", 0, 0, 0], ["B", "4g", 0.3782, 0.8782, 0]]}}, "values": {"formation_energy_eV_per_atom": -0.634, "energy_above_hull_meV_per_atom": 0, "cohesive_energy_eV_per_atom": 5.26, "band_gap_eV": 0.0, "states_at_fermi_level_per_eV_per_atom": 0.21, "unenhanced_sommerfeld_coefficient_mJ_per_K2_per_mol_of_atoms": 0.49, "density_g_per_cm3": 8.68, "volume_Å3_per_atom": 13.45, "magnetic_order": "none", "formation_energy_with_spin_orbit_eV_per_atom": -0.631, "band_gap_with_spin_orbit_eV": 0.0, "states_at_fermi_level_with_spin_orbit_per_eV_per_atom": 0.21, "dimensions_of_bonding": 3, "is_polar": false, "nearest_neighbours_Å": {"Rh–B": 2.15, "Rh–Sn": 2.67, "Mg–B": 2.73}, "neighbours": {"Mg": "3 B (1 at 2.73 and 2 at 2.88 Å), 10 Rh (2 at 2.79, 4 at 2.86 and 4 at 2.95 Å) and 2 Mg at 2.96 Å", "Rh1": "4 B at 2.21 Å, 6 Rh (4 at 2.73 and 2 at 2.96 Å) and 4 Mg at 2.79 Å", "Rh2": "2 B at 2.15 Å (87° apart), 2 Sn at 2.67 Å, 4 Rh (1 at 2.73, 1 at 2.77 and 2 at 2.96 Å) and 4 Mg (2 at 2.86 and 2 at 2.95 Å)", "Sn": "8 Rh at 2.67 Å and 2 Sn at 2.96 Å", "B": "6 Rh (4 at 2.15 and 2 at 2.21 Å) and 3 Mg (1 at 2.73 and 2 at 2.88 Å)"}, "shortest_distances_of_other_pairs_Å": {"Mg–Sn": 3.51}, "lowest_mixture_of_other_formulas": [{"formula": "Mg2Rh5B3", "space_group": "P4/mbm", "share_of_atoms": 0.5, "formation_energy_eV_per_atom": -0.557, "structure_is_by_analogy": true}, {"formula": "MgRh2Sn", "space_group": "Fm-3m", "share_of_atoms": 0.4, "formation_energy_eV_per_atom": -0.668, "structure_is_from": "the Materials Project"}, {"formula": "RhB", "space_group": "P6_3/mmc", "share_of_atoms": 0.1, "formation_energy_eV_per_atom": -0.435, "structure_is_from": "the Materials Project"}], "energy_above_that_mixture_meV_per_atom": -44}, "notes_on_the_results": {"notes": ["The formation energy is relative to hcp Mg, fcc Rh, grey Sn and α-rhombohedral B.", "The relaxed crystal is itself among the listed phases, one from Alexandria.", "No lower state came from starting with parallel spins.", "Its electrons could fill whole bands, but these overlap the next by at least 1.63 eV."]}, "run_times": {"relaxation_and_ground_state": ["The learned potential PET-MAD, first guess at the structure, which DFT may not use (20 atoms): 9 s on 4 vCPUs (AMD EPYC).", "r²SCAN single point, 4 runs (20 atoms): from 13 s (112 k-points, light settings) to 22 s (112 k-points, spin-polarised, light settings) on 4 vCPUs (AMD EPYC), summing to 76 s.", "r²SCAN single point (20 atoms, 324 k-points): 12 s on 16 vCPUs (AMD EPYC).", "r²SCAN relaxation (20 atoms, 144 k-points, 4 steps): 10 s on 16 vCPUs (AMD EPYC).", "r²SCAN single point with band energies (20 atoms, 162 k-points, bands at 114 k-points): 17 s on 16 vCPUs (AMD EPYC).", "r²SCAN single point with density of states (20 atoms, 90 k-points, 720-point k-mesh for the density of states): 12 s on 16 vCPUs (AMD EPYC).", "r²SCAN+SOC single point with density of states (20 atoms, 90 k-points, 720-point k-mesh for the density of states): 45 s on 16 vCPUs (AMD EPYC).", "Together these used 31 vCPU-minutes."]}}